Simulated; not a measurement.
{"formula": "Ti4WCo3", "space_group": "P4/mmm", "property": "magnetic ground state among collinear orders", "method": {"name": "r²SCAN", "program": "dft", "known_error": "On metals of V to Ni other than oxides and halides in our tests, it told rightly whether a magnet has a net moment or is an antiferromagnet in 82 of 96, made strong magnets' net moments 14% too large on average, and gave moments to 13 of 22 that have no magnetic order. Its competing phases and elements may have used any of our builds. Put on one zero, their energies agreed within 0.13 meV per atom in nine of ten, but about one magnetic run in fifty ended in another state."}, "notes": ["The moments are spins alone, and a site's is that within a sphere whose radius is about 0.4 of its atom's shortest bond.", "A label such as Ti1 counts that element's sites, in the structure's order.", "The values with spin–orbit coupling rest on a further run, with no atom moved and the spins started along c. All the others leave it out.", "The polarisation is averaged over about 0.1 eV.", "Moments that are too large can reverse the polarisation's sign, as they do in iron.", "r²SCAN puts the magnetic metals Cr, Fe and Co too low in energy beside many of their compounds, so one that has been made can seem unstable, most of all where that element is among its competing phases.", "In our tests r²SCAN made most magnetic metals' net moments too large, a few by over half. A weak moment can be several times too large, and even a large one may not be real."], "caution": "Some of these results are doubtful; see the notes after them.", "values": {"magnetic_order": "ferromagnetic", "kind_of_order_is_decided_in_this_method": true, "net_moment_μB_per_formula_unit": 2.15, "magnetisation_T": 0.22, "site_moments_μB": {"Ti1": -0.18, "Ti2": -0.36, "Co1": 1.46, "Co2": 1.34}, "spin_polarisation_at_fermi_level_percent": 37, "with_spin_orbit": {"sizes_of_spin_moments_μB": {"Ti": {"from": 0.16, "to": 0.35}, "Co": {"from": 1.35, "to": 1.45}}, "net_spin_moment_μB_per_formula_unit": 2.29}, "without_it_on_the_same_k_points": {"sizes_of_spin_moments_μB": {"Ti": {"from": 0.17, "to": 0.36}, "Co": {"from": 1.35, "to": 1.45}}, "net_spin_moment_μB_per_formula_unit": 2.25}, "list_of_orders": [{"order": "parallel spins", "energy_meV_per_magnetic_atom": 0}, {"order": "spins opposed in none of the Co1–Co2 pairs at 2.93 Å, none of the Co1–Co1 pairs at 3.03 Å and all of the Co2–Co2 pairs at 6.35 Å", "energy_meV_per_magnetic_atom": 6.6}, {"order": "spins opposed in all of the Co1–Co2 pairs at 2.93 Å, none of the Co1–Co1 pairs at 3.03 Å and none of the Co2–Co2 pairs at 6.35 Å", "energy_meV_per_magnetic_atom": 55}]}, "structure": {"cell": {"a": 3.031, "c": 12.234}, "sites": [["Ti", "2g", 0, 0, 0.134], ["Ti", "2g", 0, 0, 0.3785], ["W", "1c", 0.5, 0.5, 0], ["Co", "1d", 0.5, 0.5, 0.5], ["Co", "2h", 0.5, 0.5, 0.2598]], "relaxed_in": "r²SCAN", "starting_structure": "a calculated one from the Alexandria database"}, "ground_state": {"method": "r²SCAN", "program": "dft", "energy_above_hull_meV_per_atom": 48}, "notes_on_the_results": {"notes": ["By their coarse meshes of k-points, the list's energies can be several meV off.", "The opposed moments on Ti are too small to count in the order's name, and over 0.5 μB they would make it ferrimagnetic.", "This is the lowest state found from 15 collinear starts. The list's distances and energies, per Co, are from rougher runs with fewer k-points, on the structure relaxed from parallel spins. With the two compared states relaxed and with the full k-points, the best other state lies 6.5 meV per Co higher. The list leaves out further states, from +57 up."]}}